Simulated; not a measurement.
{"formula": "Sr3SbP", "space_group": "P2_1/c", "property": "Mössbauer parameters", "of": {"nucleus": "121Sb"}, "method": {"name": "r²SCAN+rVV10", "program": "dft", "known_error": "In our tests its isomer shifts missed 16 measured ones by 0.5 mm/s on average, and its quadrupole couplings missed 83 measured ones of various elements, three of them Sb's, by 10% in the median."}, "notes": ["The parameters are for atoms at rest. Velocities are for the γ ray of 37.13 keV. The coupling is eQVzz, for the ground level's tabulated quadrupole moment Q of −543 mb (Stone, IAEA, INDC(NDS)-0833, 2021).", "The isomer shift is against InSb, from the density at the nucleus by a straight line that is fitted to the measured shifts of 16 sites. In our tests that line put InSb itself at +0.47 mm/s, and not at zero. How well it ranks similar crystals hasn't been tested.", "Spin–orbit coupling is left out, which can move the gradients at and beside Sb. In our tests it moved some heavy elements' by next to nothing, and Bi's in Bi₂Se₃ by over half.", "The remaining notes are on the crystal's structure and ground state.", "Without spin–orbit coupling, a narrow gap in r²SCAN+rVV10 of a compound of Sb, Te, Hg or Tl can be too wide as well as too narrow."], "caution": "The crystal's structure or ground state is in some doubt; see the notes after the results.", "values": {"sites": {"Sb": {"isomer_shift_mm_per_s": 1.44, "quadrupole_coupling_mm_per_s": 1.59, "Vzz_1e21_V_per_m2": -3.62, "asymmetry": 0.75, "Vzz_axis": "at 43° to its shortest bond (to Sr)"}}}, "structure": {"cell": {"a": 9.192, "b": 8.461, "c": 8.864, "beta": 99.17}, "sites": [["Sr", "4e", 0.0508, -0.0024, 0.2191], ["Sr", "4e", 0.262, 0.6136, 0.081], ["Sr", "4e", 0.3689, 0.2051, 0.9814], ["Sb", "4e", 0.4115, 0.5655, 0.7637], ["P", "4e", 0.0586, 0.218, 0.5105]], "relaxed_in": "r²SCAN+rVV10", "starting_structure": "a calculated one from the Alexandria database"}, "ground_state": {"method": "r²SCAN+rVV10", "program": "dft", "energy_above_hull_meV_per_atom": 43, "magnetic_order": "none"}, "notes_on_the_results": {"notes": ["By Löwdin's projections, Sb's valence shell holds 1.46 s and 4.03 p electrons, of which the p orbital along the axis of Vzz holds 1.36 electrons, and the two across it 1.34 each on average. These counts move charge from anions to cations, so they compare only between sites with like neighbours, and to about 0.03 electron. In our tests an imbalance of under 0.2 electron followed the gradient poorly. In a few test crystals an s electron was worth about −19 mm/s of shift, and a p electron +1.", "The remaining notes are on the crystal's structure and ground state.", "The crystal lies 43 meV per atom above another structure of this formula, one built by analogy with a form of Ca₃SbP, in space group Pnma."]}, "run_times": {"this_property": ["r²SCAN+rVV10 single point with electric field gradients (20 atoms, 60 k-points): 19 s on 16 vCPUs (AMD EPYC).", "r²SCAN+rVV10 single point (20 atoms, 60 k-points): 22 s on 16 vCPUs (AMD EPYC).", "Together these used 11 vCPU-minutes."]}}